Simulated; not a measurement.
{"formula": "YNiAl", "space_group": "P-62m", "property": "relaxed structure and ground state", "method": {"name": "r²SCAN", "program": "ABINIT 10.8.3", "in_general": "The crystal is relaxed with density functional theory in ABINIT, a plane-wave PAW code, using r²SCAN, a meta-GGA functional, with spin. DFT starts from a learned potential's guess (PET-MAD or PET-OMat) where that lies near the starting structure, and from the starting structure too where the guess goes far. A few collinear magnetic orders are tried wherever a moment survives, and the relaxation keeps the starting symmetry unless such an order lowers it. All this is at 0 K, for perfectly ordered crystals, without zero-point energy, spin–orbit coupling, a Hubbard U or long-range dispersion forces. ABINIT's PAW files are the JTH set, which was made with PBE."}, "structure": {"cell": {"a": 6.931, "c": 3.906}, "sites": [["Y", "3f", 0.4166, 0, 0], ["Ni", "1a", 0, 0, 0], ["Ni", "2d", "1/3", "2/3", 0.5], ["Al", "3g", 0.7672, 0, 0.5]], "relaxed_in": "r²SCAN", "starting_structure": "a calculated one from the Materials Project", "before_relaxation": {"space_group": "P-62m", "cell": {"a": 6.938, "c": 3.888}, "sites": [["Y", "3f", 0.417, 0, 0], ["Ni", "1a", 0, 0, 0], ["Ni", "2d", "1/3", "2/3", 0.5], ["Al", "3g", 0.7675, 0, 0.5]]}}, "values": {"volume_Å3_per_atom": 18.06, "density_g_per_cm3": 5.35, "formation_energy_eV_per_atom": -0.601, "band_gap_eV": 0.0, "magnetic_order": "none"}, "notes_on_the_results": {"notes": ["Relaxed YNiAl: space group P-62m, 9 atoms in the primitive cell, 18.06 Å³ per atom, 5.35 g/cm³", "Neighbours: Y has 5 Ni (4 at 2.86 and 1 at 2.89 Å), 6 Al (2 at 3.12 and 4 at 3.18 Å) and 4 Y at 3.61 Å. Ni1 has 6 Al at 2.53 Å and 3 Y at 2.89 Å. Ni2 has 3 Al at 2.73 Å and 6 Y at 2.86 Å. Al has 4 Ni (2 at 2.53 and 2 at 2.73 Å), 2 Al at 2.80 Å and 6 Y (2 at 3.12 and 4 at 3.18 Å). The shortest Ni–Ni distance is 3.91 Å.", "Formation energy: −0.601 eV per atom, from hcp Y (space group P6_3/mmc, ferromagnetic in r²SCAN, unlike the real metal; the moments lower it by about 40 meV per atom), ferromagnetic fcc Ni (space group Fm-3m) and fcc Al (space group Fm-3m).", "Magnetism: no moments. No lower state came from starting with parallel or opposed spins.", "Band gap (r²SCAN): none, so it is a metal. The density of states at the Fermi level, averaged over about 0.1 eV, is 0.78 per eV per atom."]}, "run_times": {"this_calculation": ["ABINIT, r²SCAN single point, 12 runs: from 2.7 min (9 atoms, 200 k-points, light settings) to 34 min (18 atoms, 144 k-points, spin-polarised, light settings) on 16 vCPUs, summing to 2.1 h.", "The learned potential PET-OMat, finite-difference Hessian to precondition DFT's relaxation, 2 runs (9 atoms): 10 to 11 s each on 4 vCPUs (AMD EPYC).", "ABINIT, r²SCAN relaxation, 2 runs (9 atoms): 10 min (360 k-points, 4 steps) and 11 min (200 k-points, 6 steps) on 16 vCPUs (Intel Xeon).", "ABINIT, r²SCAN single point with band energies (9 atoms, 360 k-points, bands at 88 k-points): 4.8 min on 16 vCPUs (Intel Xeon).", "Together these used 40 vCPU-hours."]}}